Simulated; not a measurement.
{"formula": "La6P2Se3S", "space_group": "C2/m", "property": "electric field gradients and quadrupole couplings", "method": {"name": "r²SCAN+rVV10", "program": "dft", "known_error": "In our tests on 74 crystals, 83 quadrupole couplings of various elements lay typically 10% from the measured ones, and within 25% four times in five, though small ones can be far off."}, "notes": ["The gradients are for atoms at rest. Vzz is the tensor's principal value of largest size. A coupling is the size of eQVzz/h, for the isotope's tabulated quadrupole moment Q (Stone, IAEA, INDC(NDS)-0833, 2021). A site's number counts its element's sites in the structure's order."], "caution": "Some of these results are doubtful; see the notes after them.", "values": {"sites": {"La1": {"Vzz_1e21_V_per_m2": 4.56, "asymmetry": 0.12, "Vzz_axis": "along its bonds to S and Se", "isotope": "139La", "quadrupole_coupling_size_MHz": 22.7, "highest_NQR_line_MHz": 4.86}, "La2": {"Vzz_1e21_V_per_m2": 0.41, "asymmetry": 0.34, "Vzz_axis": "at 48° to its shortest bond (to P)", "isotope": "139La", "quadrupole_coupling_size_MHz": 2.03, "highest_NQR_line_MHz": 0.431}, "La3": {"Vzz_1e21_V_per_m2": -4.64, "asymmetry": 0.05, "Vzz_axis": "along its bonds to P and Se", "isotope": "139La", "quadrupole_coupling_size_MHz": 23.1, "highest_NQR_line_MHz": 4.95}, "P": {"Vzz_1e21_V_per_m2": 0.33, "asymmetry": 0.55}, "Se1": {"Vzz_1e21_V_per_m2": -1.09, "asymmetry": 0.69}, "Se2": {"Vzz_1e21_V_per_m2": -0.64, "asymmetry": 0.03}, "S": {"Vzz_1e21_V_per_m2": -0.45, "asymmetry": 0.38, "isotope": "33S", "quadrupole_coupling_size_MHz": 0.754, "highest_NQR_line_MHz": 0.386}}}, "structure": {"cell": {"a": 18.652, "b": 4.253, "c": 8.564, "beta": 103.93}, "sites": [["La", "4i", 0.1639, 0, 0.5936], ["La", "4i", 0.1707, 0, 0.074], ["La", "4i", 0.4959, 0, 0.2573], ["P", "4i", 0.3341, 0, 0.1683], ["Se", "2a", 0, 0, 0], ["Se", "4i", 0.3336, 0, 0.6663], ["S", "2c", 0, 0, 0.5]], "relaxed_in": "r²SCAN+rVV10", "starting_structure": "a calculated one from the Alexandria database"}, "ground_state": {"method": "r²SCAN+rVV10", "program": "dft", "energy_above_hull_meV_per_atom": 2, "magnetic_order": "none"}, "notes_on_the_results": {"notes": ["At P, Se1, Se2 and S, a coarser mesh of k-points may change the gradient by up to a quarter, or by 0.04 × 10²¹ V/m² where it is small."]}, "run_times": {"this_property": ["r²SCAN+rVV10 single point with electric field gradients, 2 runs (12 atoms): 21 s (288 k-points) and 34 s (600 k-points) on 16 vCPUs (AMD EPYC)."]}}